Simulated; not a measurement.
{"formula": "LaSn", "space_group": "Cmcm", "property": "optical response and colour of a metal", "method": {"name": "r²SCAN", "program": "dft", "known_error": "In our tests on 21 metals, its reflectance near 633 nm missed the measured one by 4 percentage points in the median, but by 19 to 28 in copper, TiN and AuAl₂, and in an earlier test by 38 in VN."}, "notes": ["The spectrum is that of independent particles, without local fields or spin–orbit coupling. The free electrons' damping isn't calculated, but taken as 0.1 eV. The transitions between bands are smeared by 0.1 eV, and their lifetimes, which would smooth peaks and dips, are left out.", "A reflectance is a flat surface's at normal incidence, and the colour is that of its mirror reflection in daylight. They and ε are means over polarisations. The film is free-standing and has that mean ε, and the sunlight is AM1.5G. The sphere is far smaller than the wavelength, and a value for a range is a mean over photon energy. The dip is the lowest clear local minimum from 390 to 750 nm, and its place is only rough.", "r²SCAN misplaces the f levels of La, so the transitions from or to them are unreliable.", "The lowest plasmon is taken as the first energy at which ε₁ rises through zero with an ε₂ under 2, or under 5 if that zero is sharp. The strongest peak of energy loss can lie far higher. Over 8 eV ε₁ often grazes zero, so the plasmon can be many eV wide, and another zero could have counted. Its energy hasn't been tested against measurement."], "values": {"unscreened_plasma_energy_of_free_electrons_eV": 2.88, "least_unscreened_plasma_energy_over_polarisations_eV": 1.53, "polarisation_of_plasmon_and_onset": "along c", "lowest_plasmon_eV": 12.6, "interband_onset_eV": null, "reflectance_percent": {"450 nm": 44, "550 nm": 44, "633 nm": 46, "650 nm": 46}, "permittivity_at_633_nm": {"ε1": 6.3, "ε2": 16}, "dip_in_reflectance": {"wavelength_nm": 500, "reflectance_percent": 42}, "interband_ε2": {"0.5 eV": 20, "0.75 eV": 18, "1 eV": 18, "1.25 eV": 15, "1.5 eV": 16, "2 eV": 16, "3 eV": 14, "5 eV": 10}, "colour_CIELAB": {"L*": 72, "a*": 2, "b*": 0, "C*": 2}, "sunlight_absorbed_by_an_opaque_piece_percent": 54, "daylight_through_a_10_nm_film_percent": 31, "width_of_hyperbolic_range_eV": 0.28, "absorption_of_a_small_sphere_in_water_um2_per_um3": {"400 to 700 nm": 14, "700 to 1350 nm": 5.8}, "mean_interband_ε2_from_800_to_2500_nm": 17}, "structure": {"cell": {"a": 4.839, "b": 12.006, "c": 4.446}, "sites": [["La", "4c", 0, 0.1361, 0.25], ["Sn", "4c", 0, 0.4136, 0.25]], "relaxed_in": "r²SCAN", "starting_structure": "a calculated one from the Materials Project"}, "ground_state": {"method": "r²SCAN", "program": "dft", "energy_above_hull_meV_per_atom": 0, "magnetic_order": "none"}, "notes_on_the_results": {"notes": ["The free electrons' plasma energy is 2.88 eV (1.5 along a, 2.4 along b and 4.1 along c). The plasmon is given for light polarised along c, where the crystal conducts best. That polarisation's ε₁ first rises through zero at 0.88 eV, but with an ε₂ of 17 that is too damped to count as a plasmon. The lowest zero that is sharp, or has little loss, is the plasmon at 12.60 eV.", "For light polarised along c, the ε₂ of the transitions between bands is already over 1 at 0.3 eV, the lowest energy that is looked at, so no onset is given. A clear window, in which it stays under 1 just above the plasmon, is looked for only where the plasmon lies under 5 eV.", "At 633 nm, by axis, ε is 7.6 + 12i along a, 12 + 19i along b and −0.24 + 16i along c. Depending on the polarisation, it reflects 40% along a, 47% along b and 50% along c, a contrast of 10 points.", "The absorption of a small sphere of it in water has no strong, clear peak between 0.5 and 5 eV, but rises to 50 μm² per μm³ by 5 eV. The sphere's plasmon needs ε₁ near −3.5 and a small ε₂.", "From 0.35 eV to 0.63 eV the crystal is hyperbolic: ε₁ is negative for one polarisation and positive for another, and in both larger in size than ε₂. The loss matters least at 0.47 eV, where ε is 22 + 16i along a, −6.0 + 42i along b and −48 + 27i along c. Its lower end is set by the positive ε₁, and just beyond it ε is 15 + 16i along a. Its upper end is set by the negative ε₁, and just beyond it ε is −17 + 18i along c."]}, "run_times": {"this_property": ["r²SCAN single point with independent-particle optics (4 atoms, 480 k-points, 60 empty bands): 13 min on 4 vCPUs (AMD EPYC)."]}}